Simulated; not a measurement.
{"formula": "ZnC4N6", "space_group": "Pnma", "property": "surface energy and band edges", "of": {"face": "(0 0 1)", "termination": "N (out of C2N), with 2 C (out of C2N) at 0.57 Å and N at 0.89 Å beneath it as cut"}, "method": {"name": "r²SCAN+rVV10 on a slab, with HSE06 for the band edges that are marked so", "program": "dft", "known_error": "In our tests on ten faces, ionisation energies were on average 0.4 eV off in HSE06 and 0.8 in r²SCAN, and up to 1.1 and 1.7 too low (MgO), and seven faces' affinities 0.3 and 0.4 eV off on average, and up to 0.9 and 1.2; the surface energy is untested."}, "notes": ["Layers, chains or molecules can stay where the learned potential left them, with forces under the limit, so the outer atoms' moves are unsure.", "The cut isn't flat, but goes round some atoms.", "The cut breaks no bond between nearest neighbours.", "The slab is bare and stoichiometric. A learned potential (PET-OMat) chose its cut and starting positions, from which r²SCAN+rVV10 relaxed it, with its middle held. A reconstruction may have been missed.", "The remaining notes are on the crystal's structure and ground state.", "The gap in r²SCAN+rVV10 is typically 20 to 30% too narrow, by our tests."], "structure": {"cell": {"a": 7.659, "b": 7.6, "c": 11.332}, "sites": [["Zn", "4c", 0.2163, 0.25, 0.1558], ["C", "4c", 0.0643, 0.25, 0.478], ["C", "4c", 0.3627, 0.25, 0.4724], ["C", "8d", 0.2258, 0.1007, 0.7755], ["N", "4c", 0.0042, 0.25, 0.0649], ["N", "4c", 0.1612, 0.25, 0.8039], ["N", "4c", 0.2155, 0.25, 0.5259], ["N", "4c", 0.4188, 0.25, 0.0525], ["N", "8d", 0.2261, 0.0425, 0.2569]], "relaxed_in": "r²SCAN+rVV10", "starting_structure": "a measured one from the Crystallography Open Database", "slab": {"atoms": 88, "thickness_A": 22.7, "surface_cell": {"a": 7.6, "b": 7.66, "gamma": 90.0}}}, "values": {"surface_energy_J_per_m2": 0.11, "cleavage_energy_meV_per_A2": 13.4, "ionisation_energy_eV": 7.18, "electron_affinity_eV": 2.05, "ionisation_energy_hse06_eV": 7.78, "electron_affinity_hse06_eV": 1.67, "gap_at_face_eV": 5.13, "tensile_surface_stress_averaged_over_directions_N_per_m": -0.1, "outer_atoms_move_out_from_slab_middle_A": {"N": 0.0}}, "ground_state": {"method": "r²SCAN+rVV10", "program": "dft", "energy_above_hull_meV_per_atom": 293, "magnetic_order": "none"}, "run_times": {"this_property": ["The learned potential PET-OMat, first guess at the structure, which DFT may not use (44 atoms): 12 s on 4 vCPUs (Intel Xeon).", "The learned potential PET-OMat, screening and relaxations of candidate slabs, 2 runs: 7.4 min (at most 128 atoms, 5 faces) and 24 min (at most 200 atoms, 8 faces) on 16 vCPUs.", "r²SCAN+rVV10 relaxation in a fixed cell, 2 runs (9 k-points, cell with vacuum): 3.3 min (44 atoms, 18 steps) and 5.6 min (88 atoms, 9 steps) on 16 vCPUs (AMD EPYC).", "r²SCAN+rVV10 single point, 3 runs: from 11 s (44 atoms, 3×3×3 k-mesh) to 43 s (88 atoms, 9 k-points, cell with vacuum) on 16 vCPUs (AMD EPYC), summing to 70 s.", "r²SCAN+rVV10 single point (44 atoms, 4 k-points, cell with vacuum): 1.9 min on 4 vCPUs (Intel Xeon).", "r²SCAN+rVV10 single point with band energies, 2 runs: 29 s (44 atoms, 18 k-points, bands at 1 k-point) and 79 s (88 atoms, 9 k-points, bands at 16 k-points, cell with vacuum) on 16 vCPUs.", "r²SCAN+rVV10 single point with band energies (44 atoms, 8 k-points, bands at 1 k-point): 1.9 min on 4 vCPUs (Intel Xeon).", "HSE06 single point with band energies (44 atoms, 8 k-points, bands at 5 k-points): 4.2 min on 16 vCPUs (AMD EPYC).", "HSE06 single point (44 atoms, 4 k-points, cell with vacuum): 5.0 min on 16 vCPUs (AMD EPYC).", "Together these used 14 vCPU-hours."]}}